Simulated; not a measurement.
{"formula": "Ca3Al2N4", "space_group": "C2/m", "property": "band gap", "method": {"name": "HSE06, without phonons or spin–orbit coupling, but for the values that name the coupling", "program": "dft", "known_error": "In our tests on 150 semiconductors to which it gave 1 to 4 eV, HSE06 missed the measured gap by 0.3 eV on average, and was up to about 1 eV too narrow in ionic ones."}, "values": {"band_gap_eV": 2.47, "gap_type": "direct", "valence_top_at": "Γ", "conduction_bottom_at": "Γ", "least_direct_gap_eV": 2.47, "band_gap_with_spin_orbit_eV": 2.47}, "structure": {"cell": {"a": 11.366, "b": 3.36, "c": 8.721, "beta": 130.73}, "sites": [["Ca", "2a", 0, 0, 0], ["Ca", "4i", 0.1724, 0, 0.7893], ["Al", "4i", 0.357, 0, 0.6402], ["N", "4i", 0.2396, 0, 0.3559], ["N", "4i", 0.433, 0, 0.1395]], "relaxed_in": "r²SCAN", "starting_structure": "a calculated one from the Alexandria database"}, "ground_state": {"method": "r²SCAN", "program": "dft", "energy_above_hull_meV_per_atom": 32, "band_gap_eV": 1.81, "magnetic_order": "none"}, "notes_on_the_results": {"notes": ["Spin–orbit coupling doesn't change the gap in r²SCAN on this structure, and so is taken not to change HSE06's.", "The remaining notes are on the crystal's structure and ground state.", "The crystal lies 32 meV per atom above another structure of this formula, a measured one (COD 4321678) in space group P2_12_12_1."]}, "run_times": {"this_property": ["HSE06 single point with band energies (9 atoms, 81 k-points, bands at 3 k-points): 11 s on 16 vCPUs (Intel Xeon).", "r²SCAN+SOC single point with band energies (9 atoms, 81 k-points, with a search for the band edges over many further k-points): 7 s on 16 vCPUs (Intel Xeon).", "Together these used 4.8 vCPU-minutes.", "Of these, the runs added for a study of the band edges with spin–orbit coupling (methods run: r²SCAN+SOC) used 1.9 vCPU-minutes.", "A calculation may also rest on runs that weren't added for it."]}}